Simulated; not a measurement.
{"formula": "CaYTe2", "space_group": "R-3m", "property": "orbital make-up of the electronic states", "method": {"name": "r²SCAN+rVV10, with Löwdin's projections of the states", "program": "our DFT code", "known_error": "In our tests on 61 crystals, our DFT code and VASP agreed within 0.05 eV on a centre and 1 point on a share nine times in ten, but another choice of orbitals often changes a share by 10 to 60% of itself, and typically moves a centre by 0.1 eV, or by 0.3 for an early metal's d and 0.7 for a metal's p."}, "notes": ["Our DFT code projects the states on free atoms' orbitals, made orthogonal by Löwdin's method, and our own script averages over energy, so counts and shares are approximate.", "A shell's centre is the mean energy of the middle 80% of its filled states, over all its element's atoms, and its marks are the means around their 10% and 90% points. Its count includes its share of the bonds, so a formally empty shell has one too.", "Energies are from the Fermi level, and states are counted down to −17 eV. A shell may have gaps between its marks, so its centre is a mean and needn't be a level. Weight in a distant band can pull a mark far out, and the centre too.", "Densities of states are of both spins, and are converged to about 5%, except beside narrow peaks and in dips. Those at the Fermi level are averaged over about 0.1 eV, so beside a steep edge they take in its tail.", "The rest of the states lies in shells that aren't named, such as most elements' outer s, or in no orbital, as between the atoms. Most metals' empty p shells aren't projected on, so their neighbours' counts and shares take in part of that weight.", "The empty d shell of Ca is projected on for the shares, and not for the counts.", "The d shells of Ca and Y are wide enough to take in part of the neighbours' states, so their weight in the filled states and at the Fermi level can be too high.", "These states are calculated without spin–orbit coupling, which would split Te 5p."], "structure": {"cell": {"a": 4.369, "c": 21.826}, "sites": [["Ca", "3a", 0, 0, 0], ["Y", "3b", 0, 0, 0.5], ["Te", "6c", 0, 0, 0.2488]], "relaxed_in": "r²SCAN+rVV10", "starting_structure": "a calculated one from the Alexandria database"}, "values": {"filled_shells": {"Y 4d": {"electrons_per_atom": 2.2, "centre_eV": null, "lower_mark_eV": null, "upper_mark_eV": -0.2}, "Te 5s": {"electrons_per_atom": 1.7, "centre_eV": -12.68, "lower_mark_eV": -13.0, "upper_mark_eV": -12.4}, "Te 5p": {"electrons_per_atom": 4.9, "centre_eV": -4.31, "lower_mark_eV": -5.5, "upper_mark_eV": -3.3}}, "states_at_the_fermi_level_per_eV_per_atom": 0.42, "mean_states_per_eV_per_atom_in_ranges_from_the_fermi_level": {"−1.5 to 0 eV": 0.17, "−0.3 to 0 eV": 0.38, "0 to 0.3 eV": 0.45, "0 to 1.5 eV": 0.67}, "shares_at_the_fermi_level_percent": {"Y 4d": 67, "Ca 3d": 17, "Te 5p": 8, "the rest": 8}, "states_at_the_fermi_level_per_eV_per_atom_of_its_element": {"Ca 3d": 0.29, "Y 4d": 1.11, "Te 5s": 0.004, "Te 5p": 0.064}}, "ground_state": {"method": "r²SCAN+rVV10", "program": "our DFT code", "energy_above_hull_meV_per_atom": 29, "magnetic_order": "none"}, "notes_on_the_results": {"notes": ["Part of Y 4d lies far down, among the s bands, which pull its lower mark down to −9.4 eV, and can pull its centre too, which comes out at −3.42 eV, so neither is given as a value.", "Within 1.5 eV of the Fermi level the density of states, per eV and atom and averaged over about 0.1 eV, is highest (1.24) at the upper end of that range. Unaveraged, it is under 0.002, as in a gap or a very light band, from about −2.37 to −1.22 eV."]}, "run_times": {"this_property": ["Our DFT code, r²SCAN+rVV10 single point with density of states, 2 runs (4 atoms, 10×10×10 k-mesh, 18×18×18 k-mesh for the density of states): 15 s each on 16 vCPUs (AMD EPYC).", "Of these, the runs added for the analysis of the shells (methods run: r²SCAN+rVV10) used 4.0 vCPU-minutes.", "Of these, the runs added for the analysis of the Fermi level (methods run: r²SCAN+rVV10) used 4.0 vCPU-minutes.", "A calculation may also rest on runs that weren't added for it."]}}